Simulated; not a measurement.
{"formula": "GeNb2Se6", "space_group": "C2/m", "property": "band gap", "method": {"name": "HSE06, without phonons or spin–orbit coupling", "program": "dft", "known_error": "In our tests HSE06 closed several narrow gaps, of up to 0.3 eV, and an optical one of 0.75 eV. A zero can also be false where the real crystal has a lower symmetry."}, "notes": ["The calculation keeps the crystal's symmetry, so it could miss a gap that needs orbitals or charges to order, or atoms to pair."], "structure": {"cell": {"a": 12.516, "b": 3.356, "c": 10.666, "beta": 112.45}, "sites": [["Ge", "2a", 0, 0, 0], ["Nb", "4i", 0.3113, 0, 0.7017], ["Se", "4i", 0.018, 0, 0.257], ["Se", "4i", 0.2284, 0, 0.1352], ["Se", "4i", 0.3415, 0, 0.4574]], "relaxed_in": "r²SCAN+rVV10", "starting_structure": "a calculated one from the Alexandria database"}, "values": {"band_gap_eV": 0.0}, "ground_state": {"method": "r²SCAN+rVV10", "program": "dft", "energy_above_hull_meV_per_atom": 122, "band_gap_eV": 0.0, "magnetic_order": "none"}, "run_times": {"this_property": ["HSE06 single point with band energies (9 atoms, 108 k-points, bands at 12 k-points): 37 s on 16 vCPUs (Intel Xeon).", "HSE06 single point (9 atoms, 108 k-points): 14 s on 16 vCPUs (AMD EPYC).", "Together these used 14 vCPU-minutes."]}}